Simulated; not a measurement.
{"property": "binding energies and charge levels of a defect pair", "host": "polar orthorhombic HfO₂", "formula": "HfO2", "space_group": "Pca2_1", "defect": "Al on a site of Hf next to Y on a site of Hf", "symbol": "Al_Hf–Y_Hf", "method": "The defects' values and the gaps are calculated by DFT, and not measured. The main ones are the hybrid HSE06's, with PBE0's and r²SCAN's beside them where those were obtained. The program is the DFT code, a plane-wave PAW code, at 420 eV, with one mean-value k-point in each supercell. In every functional the cell is held at r²SCAN's lattice, and the host's sites and the distances between them are r²SCAN's. At each charge r²SCAN relaxed many starts in the small cell (sites, bonds made or broken, spins and random moves), and the best of those in the main cell. HSE06 then relaxed the best few at the charges that might be stable, with further starts where a carrier might settle on one atom. PBE0, whose gap is wider, relaxed HSE06's lowest states again. Charged cells have Kumagai and Oba's correction (Phys. Rev. B 89, 195205), by our own code, with the static permittivity. Band edges are the perfect crystal's in the same functional, a hybrid's from a coarse mesh plus r²SCAN's change to a fine one, and they aren't shifted to the measured gap. As a check of the size, r²SCAN's lowest structures were relaxed again in the large cell. There is no spin–orbit coupling, dispersion term or vibrational energy. Each run's spin is collinear and fixed. Open shells with no net spin were tried only on dangling bonds in a covalent crystal, or where some moments had turned over by themselves. Holes on separate anions were mostly tried only with parallel spins, so their net spin is undecided.", "known_error": "Against 60 measured levels of pairs, most of them in Si and none a deep one in an oxide, this method's HSE06 missed by 0.09 eV on average and by at most 0.42, so close levels or spins may be in the wrong order, and 14 of the 60 came out metastable or at or beyond a band's edge. Against 18 measured binding energies HSE06 missed by 0.21 eV on average and by at most 0.74, nearly always binding too strongly. Other functionals' values weren't checked against measurements. Levels in wide-gap oxides and nitrides are probably less sure, since they move with the share of exact exchange. The large cell moved about 95% of r²SCAN's levels and bindings by 0.09 eV or less, though it tends to move a layered host's further. Searching 61 defects again, with three times the random moves, found a lower state in HSE06 for 5 of them, by 0.2 to 0.5 eV, and at 7 of 183 stable charges.", "definitions": "The two parts are nearest neighbours of their kinds of site, and an interstitial lies beside its partner or on an atom beside it. A binding energy is the separate parts' energy less the pair's, so it's positive where they attract. At a fixed charge the parts share it in the cheapest way that their counted states allow, which may leave a hole (h⁺) or an electron (e⁻) to the crystal. At a given Fermi level each has its own stable charge, and electrons come and go at that level. A neutral defect is the lowest of its neutral state and its charged ones with their carriers given to the crystal, at the band's edge or self-trapped. Each charge has the lowest sites, shape and spin that were found for it, so a level may join states on unlike sites. Levels are thermodynamic. Stable charges, structures and unlabelled values are HSE06's. A level at or just beyond an edge is of a localised state, and may lie inside the real gap, above all where HSE06's is too narrow. Another functional's values are for the same charges, from its own valence band, and may lie outside its own gap. They're left out where no such state was obtained in it, or its lowest isn't counted. A state isn't counted if a carrier has over 30% of its weight spread on the far half of the atoms, so shallow, hydrogen-like levels are missing, and such a donor or acceptor shows as charged across the gap. Nor is one in which the host breaks down at an extreme charge, by joining its anions with more holes than the parts bring or by further atoms leaving their sites, though most that have a milder charge's shape do count, as do most pairs with v_O at +2. Such states weren't searched in full. A state's energy is its cell's less the perfect cell's, with its electrons exchanged at the valence band's top and no reservoir for its atoms. Its nearest atoms are in Å from its middle. An atom's moment is the spin in its share of the cell, which can be a neighbour's dangling bond's. A small v is a vacancy.", "notes_with_values_in_HSE06_unless_they_name_another_method": ["At charges of +5 and above the search is much less sure in this polar host. In HSE06, like defects in polar HfO₂ and Hf₀.₅Zr₀.₅O₂ differed there by up to 2 eV.", "Some of these results are doubtful; see the notes after them."], "band_gap_eV": {"HSE06": 6.08, "PBE0": 6.85, "r2SCAN": 4.94}, "binding_energies": {"at_fixed_charge": [{"reaction": "Al_Hf(+1) + Y_Hf(+1) → Al_Hf–Y_Hf(+2)", "binding_eV": {"HSE06": 1.4, "PBE0": 1.4, "r2SCAN": 0.87, "r2SCAN_in_the_large_cell": 0.88}}, {"reaction": "Al_Hf(+1) + Y_Hf(0) → Al_Hf–Y_Hf(+1)", "doubt": "Undecided, since in HSE06 it would move by -0.9 eV with the rearranged states that aren't counted.", "binding_eV": {"HSE06": 1.37, "PBE0": 1.37, "r2SCAN": 0.92, "r2SCAN_in_the_large_cell": 0.92}}, {"reaction": "Al_Hf(0) + Y_Hf(0) → Al_Hf–Y_Hf(0)", "doubt": "Undecided, since in HSE06 it would move by -1.0 eV with the rearranged states that aren't counted.", "binding_eV": {"HSE06": 1.34, "PBE0": 1.35, "r2SCAN": 0.84, "r2SCAN_in_the_large_cell": 0.82}}, {"reaction": "Al_Hf(-1) + Y_Hf(-1) → Al_Hf–Y_Hf(-2)", "binding_eV": {"HSE06": -0.01, "PBE0": 0.0, "r2SCAN": -0.01, "r2SCAN_in_the_large_cell": -0.01}}], "by_fermi_level_in_HSE06": [{"fermi_level": "the host's own trapped hole's", "reaction": "Al_Hf(+1) + Y_Hf(+1) → Al_Hf–Y_Hf(+2)", "doubt": "Undecided, since in HSE06 it would move by -0.8 eV with the rearranged states that aren't counted.", "binding_eV": {"HSE06": 1.4}}, {"fermi_level": "mid-gap", "reaction": "Al_Hf(-1) + Y_Hf(-1) → Al_Hf–Y_Hf(-2)", "binding_eV": {"HSE06": -0.01}}, {"fermi_level": "the conduction band's bottom", "reaction": "Al_Hf(-1) + Y_Hf(-1) → Al_Hf–Y_Hf(-2)", "binding_eV": {"HSE06": -0.01}}], "between_neutral_defects_in_HSE06": {"binding_eV": {"HSE06": 1.34}, "with_their_carriers_in_the_crystal": []}}, "stable_charges_in_HSE06": [2, 1, 0, -2], "charge_transition_levels": [{"transition": "(+2/+1)", "above_valence_band_eV": {"HSE06": 0.48, "PBE0": 0.86, "r2SCAN": -0.17, "r2SCAN_in_the_large_cell": -0.14}, "below_conduction_band_in_HSE06_eV": 5.61}, {"transition": "(+1/0)", "above_valence_band_eV": {"HSE06": 0.51, "PBE0": 0.89, "r2SCAN": -0.07, "r2SCAN_in_the_large_cell": -0.03}, "below_conduction_band_in_HSE06_eV": 5.58}, {"transition": "(0/-2)", "above_valence_band_eV": {"HSE06": 1.47, "PBE0": 1.86, "r2SCAN": 0.6, "r2SCAN_in_the_large_cell": 0.59}, "below_conduction_band_in_HSE06_eV": 4.61}], "levels_of_metastable_charges_between": [{"transition": "(0/-1)", "above_valence_band_eV": {"HSE06": 1.69, "r2SCAN": 0.62}, "below_conduction_band_in_HSE06_eV": 4.4}, {"transition": "(-1/-2)", "above_valence_band_eV": {"HSE06": 1.26, "r2SCAN": 0.59}, "below_conduction_band_in_HSE06_eV": 4.82}], "parts_alone": {"Al_Hf": {"stable_charges_in_HSE06": [1, 0, -1], "charge_transition_levels": [{"transition": "(+1/0)", "above_valence_band_eV": {"HSE06": 0.48, "PBE0": 0.86, "r2SCAN": -0.15, "r2SCAN_in_the_large_cell": -0.13}, "below_conduction_band_in_HSE06_eV": 5.61}, {"transition": "(0/-1)", "above_valence_band_eV": {"HSE06": 1.01, "PBE0": 1.4, "r2SCAN": 0.35, "r2SCAN_in_the_large_cell": 0.34}, "below_conduction_band_in_HSE06_eV": 5.07}]}, "Y_Hf": {"stable_charges_in_HSE06": [1, 0, -1], "charge_transition_levels": [{"transition": "(+1/0)", "above_valence_band_eV": {"HSE06": 0.45, "PBE0": 0.83, "r2SCAN": -0.12, "r2SCAN_in_the_large_cell": -0.1}, "below_conduction_band_in_HSE06_eV": 5.64}, {"transition": "(0/-1)", "above_valence_band_eV": {"HSE06": 0.59, "PBE0": 0.96, "r2SCAN": 0.01, "r2SCAN_in_the_large_cell": 0.03}, "below_conduction_band_in_HSE06_eV": 5.5}]}}, "states": [{"method": "HSE06", "charge": 2, "stable_for_fermi_levels_eV": [0.0, 0.48], "net_spin_μB": 2, "structure": "One Al lies 0.46 Å from a 7-fold site of Hf, with 6 O at 1.84 to 2.12 Å. One Y lies on a 7-fold site of Hf, with 8 O at 2.16 to 3.02 Å. Those two atoms are 3.55 Å apart. Of the host's other atoms, these have drawn together: O–O from 2.72 to 1.47 Å. Of the host's other atoms, these have drawn apart: Hf–O from 2.14 to 3.13 Å. Its largest moments, in μB, are 0.81 on O, 0.62 on O and 0.33 on O.", "energy_eV": {"HSE06": 27060.344}, "of_which_Kumagai_Oba_correction_eV": -0.407, "nearest_atoms": ["Al -1.04 -0.10 1.43", "Y 1.04 0.10 -1.43", "O -2.49 -0.88 2.25", "O 0.07 -1.25 2.41", "O -1.29 1.44 0.36", "O -0.69 1.03 2.94", "O -0.30 -1.18 -0.01", "O 0.17 1.31 0.43", "O 1.91 1.90 -2.25", "O 2.46 -0.97 -0.15", "O -0.11 -1.35 -2.74", "O 2.66 -0.97 -2.77", "O -0.88 1.17 -2.33", "O -2.95 -1.00 -0.26", "O -0.69 -3.87 -2.21", "O -3.15 1.73 -2.12"], "next_state_found": {"method": "HSE06", "higher_by_eV": {"HSE06": 0.08}, "net_spin_μB": 2, "structure": "One Al lies 0.48 Å from a 7-fold site of Hf, with 6 O at 1.83 to 2.12 Å. One Y lies on a 7-fold site of Hf, with 8 O at 2.18 to 3.07 Å. Those two atoms are 3.52 Å apart. Of the host's other atoms, these have drawn together: O–O from 2.72 to 1.47 Å. Of the host's other atoms, these have drawn apart: Hf–O from 2.14 to 3.16 Å. Its largest moments, in μB, are 0.82 on O and 0.79 on O."}}, {"method": "HSE06", "charge": 1, "stable_for_fermi_levels_eV": [0.48, 0.51], "net_spin_μB": 1, "structure": "One Al lies 0.45 Å from a 7-fold site of Hf, with 6 O at 1.83 to 2.12 Å. One Y lies on a 7-fold site of Hf, with 8 O at 2.16 to 3.04 Å. Those two atoms are 3.53 Å apart. Of the host's other atoms, these have drawn together: O–O from 2.72 to 1.47 Å. Of the host's other atoms, these have drawn apart: Hf–O from 2.14 to 3.15 Å. Its largest moments, in μB, are 0.56 on O and 0.39 on O.", "energy_eV": {"HSE06": 27060.82}, "of_which_Kumagai_Oba_correction_eV": -0.22, "nearest_atoms": ["Al -1.04 -0.11 1.42", "Y 1.04 0.11 -1.42", "O -2.49 -0.87 2.24", "O 0.07 -1.24 2.41", "O -1.28 1.44 0.36", "O -0.68 1.04 2.95", "O -0.28 -1.20 -0.01", "O 0.18 1.32 0.43", "O 1.90 1.92 -2.22", "O 2.47 -0.94 -0.14", "O -0.08 -1.30 -2.74", "O 2.68 -0.94 -2.75", "O -0.88 1.21 -2.33", "O -2.93 -1.03 -0.29", "O -3.13 1.73 -2.11"], "next_state_found": {"method": "HSE06", "higher_by_eV": {"HSE06": 0.09}, "net_spin_μB": 1, "structure": "One Al lies 0.47 Å from a 7-fold site of Hf, with 6 O at 1.83 to 2.11 Å. One Y lies on a 7-fold site of Hf, with 7 O at 2.18 to 2.37 Å. Those two atoms are 3.49 Å apart. Of the host's other atoms, these have drawn together: O–O from 2.72 to 1.47 Å. Of the host's other atoms, these have drawn apart: Hf–O from 2.14 to 3.17 Å. Its largest moments, in μB, are 0.77 on O."}}, {"method": "HSE06", "charge": 0, "stable_for_fermi_levels_eV": [0.51, 1.47], "net_spin_μB": 0, "structure": "One Al lies 0.46 Å from a 7-fold site of Hf, with 6 O at 1.83 to 2.09 Å. One Y lies on a 7-fold site of Hf, with 8 O at 2.17 to 3.01 Å. Those two atoms are 3.55 Å apart. Of the host's other atoms, these have drawn together: O–O from 2.72 to 1.47 Å. Of the host's other atoms, these have drawn apart: Hf–O from 2.14 to 3.15 Å.", "energy_eV": {"HSE06": 27061.329}, "of_which_Kumagai_Oba_correction_eV": 0, "nearest_atoms": ["Al -1.05 -0.12 1.43", "Y 1.05 0.12 -1.43", "O -2.50 -0.88 2.24", "O 0.06 -1.25 2.42", "O -1.31 1.41 0.35", "O -0.70 1.03 2.95", "O -0.29 -1.21 -0.01", "O 0.15 1.29 0.45", "O 1.96 1.90 -2.25", "O 2.47 -0.95 -0.12", "O -0.07 -1.33 -2.73", "O -0.70 1.19 -2.34", "O 2.68 -0.95 -2.75", "O -2.95 -1.02 -0.30"], "next_state_found": {"method": "HSE06", "higher_by_eV": {"HSE06": 0.03}, "net_spin_μB": 0, "structure": "One Al lies 0.45 Å from a 7-fold site of Hf, with 6 O at 1.83 to 2.21 Å. One Y lies on a 7-fold site of Hf, with 7 O at 2.12 to 3.01 Å. Those two atoms are 4.11 Å apart. Of the host's other atoms, these have drawn together: O–O from 2.72 to 1.47 Å."}}, {"method": "HSE06", "charge": -1, "stable_for_fermi_levels_eV": null, "net_spin_μB": 1, "structure": "One Al lies 0.34 Å from a 7-fold site of Hf, with 6 O at 1.90 to 2.03 Å. One Y lies on a 7-fold site of Hf, with 7 O at 2.13 to 2.55 Å. Those two atoms are 3.95 Å apart. Its largest moments, in μB, are 0.70 on O and 0.26 on O.", "energy_eV": {"HSE06": 27063.015}, "of_which_Kumagai_Oba_correction_eV": 0.367}, {"method": "HSE06", "charge": -2, "stable_for_fermi_levels_eV": [1.47, 6.08], "net_spin_μB": 0, "structure": "One Al lies 0.43 Å from a 7-fold site of Hf, with 5 O at 1.83 to 2.04 Å. One Y lies on a 7-fold site of Hf, with 7 O at 2.13 to 2.41 Å. Those two atoms are 3.67 Å apart.", "energy_eV": {"HSE06": 27064.279}, "of_which_Kumagai_Oba_correction_eV": 0.885, "nearest_atoms": ["Al 0.19 -1.18 1.39", "Y -0.19 1.18 -1.39", "O 0.63 -0.39 2.98", "O -0.79 0.14 0.60", "O -1.22 -2.28 2.20", "O 1.73 -0.44 0.40", "O 1.31 -2.65 2.25", "O 0.69 -0.53 -2.31", "O 1.23 2.33 -0.15", "O -2.05 0.22 -2.25", "O -1.50 2.63 -0.15", "O -1.34 2.69 -2.77", "O 1.40 2.34 -2.77", "O 1.22 -2.88 -0.28", "O -1.61 -2.53 -0.36"], "next_state_found": {"method": "HSE06", "higher_by_eV": {"HSE06": 0.06}, "net_spin_μB": 0, "structure": "One Al lies on a 7-fold site of Hf, with 6 O at 1.90 to 2.11 Å. One Y lies on a 7-fold site of Hf, with 7 O at 2.13 to 2.43 Å. Those two atoms are 3.86 Å apart."}}], "search": {"charges_tried": [-6, -5, -4, -3, -2, -1, 0, 1, 2], "r2SCAN_relaxations_in_the_small_cell": 545, "r2SCAN_relaxations_in_the_main_cell": 63, "HSE06_relaxations": 52}, "host_crystal": {"lattice": "relaxed in r²SCAN", "primitive_cell_Å": ["0.0000 5.0304 0.0000", "0.0000 0.0000 5.0591", "5.2463 0.0000 0.0000"], "atoms_Å": ["Hf 0.1704 1.1720 0.0018", "Hf 5.0759 3.8585 2.5313", "Hf 2.4527 1.1720 2.5313", "Hf 2.7936 3.8585 0.0018", "O 0.6975 2.1630 1.8247", "O 4.5489 2.8675 4.3542", "O 1.9257 2.1630 4.3542", "O 3.3206 2.8675 1.8247", "O 1.2181 4.8348 3.7957", "O 4.0283 0.1956 1.2662", "O 1.4051 4.8348 1.2662", "O 3.8412 0.1956 3.7957"], "static_permittivity_in_r2SCAN_xx_yy_zz": [19.2, 23.7, 22.0], "supercells": {"small": {"atoms": 96, "nearest_image_Å": 10.5}, "main": {"atoms": 144, "nearest_image_Å": 12.4, "matrix": [[-2, 1, -1], [1, -2, -1], [-1, -2, 1]], "k_point": [0.188, 0.187, -0.25]}, "large": {"atoms": 312, "nearest_image_Å": 16}}}, "notes_on_the_results": {"notes_with_values_in_HSE06_unless_they_name_another_method": ["In HSE06 this host's cell holds several electrons about 0.5 eV under the conduction band even around isovalent Zr, so a level within 0.7 eV of that band may be partly the host's own.", "Al_Hf–Y_Hf(+2) has more bonds between the host's anions than at -2, so its further holes may be held by the rearranged host as much as by the defect.", "Al_Hf–Y_Hf(+1) has more bonds between the host's anions than at -2, so its further holes may be held by the rearranged host as much as by the defect.", "As the cell gives it, Al_Hf–Y_Hf would also take the charge -4 within 0.7 eV of the conduction band. That isn't counted, as those electrons may be the host's own, and so may those of any level as near to that band.", "Al_Hf–Y_Hf(+1) has a state in which atoms of the host have joined or left their sites to take the further holes, which isn't counted. It would lie under the less positive charges for a Fermi level below 0.87 eV. The state that is given lies 0.36 eV above it.", "Al_Hf–Y_Hf(+2) has a state in which atoms of the host have joined or left their sites to take the further holes, which isn't counted. It would lie under the less positive charges for a Fermi level below 1.20 eV. The state that is given lies 1.41 eV above it.", "As the cell gives it, Al_Hf would also take the charge -3, -5 and -6 within 0.7 eV of the conduction band. That isn't counted, as those electrons may be the host's own, and so may those of any level as near to that band.", "Al_Hf(+1) has a state in which atoms of the host have joined or left their sites to take the further holes, which isn't counted. It would lie under the less positive charges for a Fermi level below 1.29 eV. The state that is given lies 1.09 eV above it.", "Al_Hf(+2) has a state in which atoms of the host have joined or left their sites to take the further holes, which isn't counted. It would lie under the less positive charges for a Fermi level below 1.13 eV.", "As the cell gives it, Y_Hf would also take the charge -5 within 0.7 eV of the conduction band. That isn't counted, as those electrons may be the host's own, and so may those of any level as near to that band.", "Y_Hf(+1) has a state in which atoms of the host have joined or left their sites to take the further holes, which isn't counted. It would lie under the less positive charges for a Fermi level below 0.81 eV. The state that is given lies 0.58 eV above it.", "Y_Hf(+2) has a state in which atoms of the host have joined or left their sites to take the further holes, which isn't counted. It would lie under the less positive charges for a Fermi level below 0.64 eV.", "In HSE06 the host traps a hole by itself, 0.30 eV from the band's edge, so a further one that a defect holds no more than 0.05 eV deeper isn't counted."]}, "run_times": ["search of many r²SCAN relaxations, four at a time, in the small cell, 11 runs (96 atoms): 1,656 to 5,005 s each on 16 vCPUs (AMD EPYC, Intel Xeon).", "r²SCAN relaxation, in the main cell, 64 runs: 77 to 709 s each on 8 vCPUs (AMD EPYC, Intel Xeon).", "HSE06 band edges, in the primitive cell (12 atoms): 27 s on 32 vCPUs (AMD EPYC).", "r²SCAN band edges, in the primitive cell, 2 runs (12 atoms): 8 to 29 s each on 32 vCPUs (AMD EPYC).", "HSE06 relaxation, in the main cell, 53 runs: 7 to 37 s each on one H100.", "r²SCAN relaxation, in the large cell, 7 runs: 5 to 21 s each on one H100.", "PBE0 relaxation, in the main cell, 7 runs: 6 to 26 s each on one H100.", "PBE0 band edges, in the primitive cell (12 atoms): 25 s on 32 vCPUs (AMD EPYC)."]}